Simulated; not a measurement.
{"formula": "Cs4Sn3Br10", "space_group": "I4/mmm", "property": "Mössbauer parameters", "of": {"nucleus": "119Sn"}, "method": {"name": "r²SCAN+rVV10", "program": "dft", "known_error": "In our tests its isomer shifts missed 27 measured ones by 0.12 mm/s on average, and its splittings were typically a quarter off, and too large for tin(II)."}, "notes": ["The parameters are for atoms at rest. Velocities are for the γ ray of 23.87 keV. The splitting has the sign of eQVzz, for the excited level's tabulated quadrupole moment Q of −132 mb (Stone, IAEA, INDC(NDS)-0833, 2021). A site's number counts its element's sites in the structure's order.", "The isomer shift is against CaSnO₃ or SnO₂, from the density at the nucleus by a straight line that is fitted to the measured shifts of 27 sites. How well it ranks similar crystals hasn't been tested.", "Spin–orbit coupling is left out, which can move the gradients at and beside Sn. In our tests it moved some heavy elements' by next to nothing, and Bi's in Bi₂Se₃ by over half.", "The remaining notes are on the crystal's structure and ground state.", "With spin–orbit coupling a gap in r²SCAN+rVV10 is usually too narrow, so it needn't be nearer the real one than the gap without."], "caution": "The crystal's structure or ground state is in some doubt; see the notes after the results.", "values": {"sites": {"Sn1": {"isomer_shift_mm_per_s": 4.01, "quadrupole_splitting_mm_per_s": 0.03, "Vzz_1e21_V_per_m2": -0.34, "asymmetry": 0, "Vzz_axis": "along c (towards a neighbouring Br)"}, "Sn2": {"isomer_shift_mm_per_s": 4.04, "quadrupole_splitting_mm_per_s": 0.03, "Vzz_1e21_V_per_m2": -0.37, "asymmetry": 0, "Vzz_axis": "along c (towards a neighbouring Br)"}}, "mean_isomer_shift_mm_per_s": 4.03}, "structure": {"cell": {"a": 5.769, "c": 40.776}, "sites": [["Cs", "4e", 0, 0, 0.3008], ["Cs", "4e", 0, 0, 0.4317], ["Sn", "2a", 0, 0, 0], ["Sn", "4e", 0, 0, 0.1432], ["Br", "4c", 0, 0.5, 0], ["Br", "4e", 0, 0, 0.0709], ["Br", "4e", 0, 0, 0.2138], ["Br", "8g", 0, 0.5, 0.1396]], "relaxed_in": "r²SCAN+rVV10", "starting_structure": "a calculated one from the Alexandria database"}, "ground_state": {"method": "r²SCAN+rVV10", "program": "dft", "energy_above_hull_meV_per_atom": 7, "magnetic_order": "none"}, "notes_on_the_results": {"notes": ["By Löwdin's projections, Sn1's valence shell holds 1.89 s and 1.57 p electrons, of which the p orbital along the axis of Vzz holds 0.52 electrons, and the two across it 0.52 each on average; Sn2's valence shell holds 1.90 s and 1.55 p electrons, of which the p orbital along the axis of Vzz holds 0.52 electrons, and the two across it 0.52 each on average. These counts move charge from anions to cations, so they compare only between sites with like neighbours, and to about 0.03 electron. In our tests an imbalance of under 0.2 electron followed the gradient poorly. In a few test crystals an s electron was worth about +3.6 mm/s of shift, and a p electron −0.4.", "The remaining notes are on the crystal's structure and ground state.", "At its size, the gap in r²SCAN+rVV10 is typically 20 to 40% too narrow, by our tests, and can be under half the real one."]}, "run_times": {"this_property": ["r²SCAN+rVV10 single point with electric field gradients (17 atoms, 81 k-points): 21 s on 16 vCPUs (Intel Xeon).", "r²SCAN+rVV10 single point (17 atoms, 81 k-points): 27 s on 16 vCPUs (Intel Xeon).", "Together these used 13 vCPU-minutes."]}}